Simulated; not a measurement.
{"title": "A matched pair for the selective deposition of HfO₂: Hf(NMe₂)₄, with SiMe₃(NMe₂) as the inhibitor, on W(110) and on AlN", "precursor": "Hf(NMe₂)₄ [tetrakis(dimethylamido)hafnium]", "inhibitor": "SiMe₃(NMe₂) [(dimethylamino)trimethylsilane]", "co-reactant": "H₂O [water]", "series": ["Selective deposition: Hf(NMe₂)₄ [tetrakis(dimethylamido)hafnium], after each inhibitor, on two surfaces. The first is bare W(110), and the second is AlN(0001), with NH₂ on three in four of the top Al atoms and NH₃ on the rest", "Selective deposition: Hf(NMe₂)₄ [tetrakis(dimethylamido)hafnium], after SiMe₃(NMe₂) [(dimethylamino)trimethylsilane], on two surfaces. The first is bare W(110), and the second is each member in turn"], "method": "Plane-wave PAW DFT, on periodic slabs. Learned potentials quenched any glass and proposed the poses and paths, and r²SCAN+rVV10 refined the lowest, so it gives the structures, bond lengths and charges. The other functionals' energies are single points on those structures, with hybrids only where the slab has a gap. A lower pose or path may exist, and only a few sorts of first reaction were searched. On a layer those were up to three sorts at what is left of the surface, and one attack on the inhibitor.", "known_errors": "Such calculations failed our test of whether they predict a measured selectivity. A kinetic rule, which we fixed beforehand, turned their energies into a call of growth on one surface, on the other, or with no selectivity. It was right for 22 of 50 published cases (44%), where always saying “no selectivity” is right for 25. Of the 25 selective cases it got 6 and had 3 backwards, and it called 9 of the other 25 selective. Where all the functionals agreed it was right for 19 of 38. On 24 further cases it got 11, as does that same guess. This tests the slabs, the energies and that rule together, and says nothing of any one energy's accuracy. The simpler comparisons of rates that are given here weren't tested themselves, and neither they nor the methods' agreement should be read as a forecast of whether or where a film grows. Each surface is one small, ideal patch, which is taken to stay as it is. A rate is that of the most reactive site that was found, however scarce, so a face with few such sites can seem as reactive as one with many. Steps, grain boundaries, dirt, later reactions, the precursor's decomposition in the gas and the growth of nuclei are left out, so a ratio of first steps' rates isn't a film's selectivity. This method's transition states missed our check against measurements: r²SCAN+rVV10 put 18 of 19, mostly of small molecules on silicon and metals, lower against the gas than experiments do, and was off by 0.38 eV on average (76% of their mean size, or 3.7 decades in a rate at 250 °C), and rev-vdW-DF2 by 0.30 eV (59%). A second check judged r²SCAN+rVV10's mean errors by pass marks that we fixed beforehand. Its measurements are mostly of small molecules, and its desorptions mostly of weakly bound ones, near 200 K. The 55 free-energy barriers to desorption from metals were 22% off, mostly too high, which passes, but is no better than guessing one value for all (rev-vdW-DF2 was 30% off, mostly too low, and misses). Without Au and Ag r²SCAN+rVV10's error is 32%, which would miss. The 31 on bare oxides and graphite were 18% off, which passes (rev-vdW-DF2 was 29% off, and misses). The 20 prefactors of desorption were 1.5 decades off, mostly too high, which only just passes, but is no better than guessing one value for all. The 16 free-energy barriers to a first reaction on metals were 26% off, mostly too low, which misses (rev-vdW-DF2 was 26% off, mostly too low, and misses). The 14 free-energy barriers to a layer's decomposition on metals were 51% off, mostly too high, which misses, and is no better than guessing one value for all (rev-vdW-DF2 was 50% off, and misses). The worst was four times too high, in a perfect layer that left its fragments no free site, and 3 more layers gave no value. The 10 chances that a precursor reacts at a collision were 4.2 decades off, too high in 8, which misses, and is no better than guessing one value for all (rev-vdW-DF2 was 4.0 decades off, too high in 8, and misses). About half of those references are our estimates from the dose that saturates a face, whereas the calculation is for its best site. The 12 chances that H₂ or CH₄ reacts at a collision with a metal were 1.6 decades off, too high in 12, which passes (rev-vdW-DF2 was 1.0 decades off, too high in 10, and passes). The 43 full layers' densities were 27% off, which misses. On metals the outcome was right for 42 of 43 molecules that react on heating, and 18 of 27 that leave whole, which misses. Another 5 of its slowest cases hadn't ended. No rate was checked for a precursor of Mo, Ru or Hf, on a native oxide, or for any precursor on a layer.", "definitions": "Energies are electronic ones, in eV, with no zero-point term. A binding energy, a top and a reaction energy count from the surface and the molecule apart, and are negative where they lie lower. A reaction's top is its highest saddle, or what stands in for one, and its products may lie higher still. Its barrier is that top above the whole molecule's bound state, as it's given. No barrier was searched between that state and the gas or a path's start, so the desorption barrier is taken as the binding's size. A reaction's values are those of the site where its path was followed, and its product may lie lower at another. A table of the fastest reaction's rates takes each method's own fastest at each temperature. But on a layer each reaction's way in from the gas was followed too, and gives the top where it's the harder step. A layer's loss counts from the intact layer, with any co-reactant apart. It's that of one of the better-held molecules, so a weaker one may go sooner, and the last ones later. A method that has no value for it is given r²SCAN+rVV10's in the fates. Those and the uptakes are a freshly dosed layer's, before any co-reactant. A star marks what is bound to the surface, and ·H a molecule or ligand that has taken up a hydrogen.", "rates": {"about": "Rates are by transition-state theory, from each named method's energies on r²SCAN+rVV10's structures, with a value for each temperature. The spread is the range of the methods' logarithms. rev-vdW-DF2 and optB88-vdW are close kin, so their agreement shows little. Gases are ideal, with their translation, rigid rotation, symmetry number and spin. Calculated vibrations are r²SCAN+rVV10's harmonic ones, of the whole molecule and of the surface's light atoms that it engages. A small imaginary one counts as real, and any under 50 cm⁻¹ is raised to that. Estimated vibrations come from a rule of ours, which turns a gas's rigid motions into soft vibrations and is fitted to calculated ones, so their prefactors are only typical ones. On 919 calculated states, most of them outside that fit, it misses the free energy's thermal part by 12% on average (about 13-fold in a rate at 280 °C), and by far more with bulky ligands, so it's shifted to match a like calculated state where there is one. For a bulky precursor that is bonded or reacting on an insulator's layer, that shift instead comes from fits of ours to how tightly its structure is held, made on about 4,000 calculated states. With each face left out in turn, they miss those states' thermal part by 5% on average (about threefold in a rate at 250 °C). They're less sure in the most crowded states, and at a top that is no saddle. On a conductor's layer the same fits are used, and are less sure, since they were made on insulators. They're corrected there by half of their mean miss on the clean face, for that precursor or else for others. Every site is taken to cover 0.2 nm², to match the calculated one, to ignore its neighbours and to trap each molecule that strikes it while it's empty. Desorption follows from that by detailed balance. “At once” marks a constant over kT/h, about 10¹³ s⁻¹, where this theory fails and no spread is given. A reaction's rate is how fast an unreacted site is converted for good, if that were its only reaction. A product can fall back until its by-product leaves, or until a further step uses it up, which is assumed to take a second. Only the time that a site spends unreacted is counted, so a rate can exceed that step's. A layer's group that leaves as a molecule counts as lost only once it's in the gas. An H atom that splits off an arriving molecule on a metal is assumed not to return. The rate includes the wait for a molecule, so it can't exceed the collisions, and methods that all reach that limit may still differ on the barrier. Tunnelling, other conformers and a weakly bound molecule's free gliding are left out, so the spread isn't the whole error. These are single steps on an ideal face, and not rates of growth.", "celsius": [150, 250, 350], "pressures_Pa": {"precursor": 10, "inhibitor": 100, "co-reactant": 100}}, "surfaces": {"W(110)": {"is": "bare W(110)", "work_function_eV": {"r²SCAN+rVV10": 4.99}}, "AlN": {"is": "AlN(0001), with NH₂ on three in four of the top Al atoms and NH₃ on the rest", "note": "The slab is undoped, so the field of the crystal's spontaneous polarisation isn't screened by carriers. Its lowest empty level lies at its back, which narrows its gap and can take an adsorbate's electron.", "slab's_band_edges_from_the_vacuum_eV": {"r²SCAN+rVV10": {"highest_filled": -5.23, "lowest_empty": -2.34}, "HSE06-D3(BJ)": {"highest_filled": -5.87, "lowest_empty": -2.4}}}}, "precursor_on_the_clean_surfaces": {"W(110)": {"cell": "1.13 nm², 64 atoms before the gas, 3×3 k-points and 510 eV", "whole_molecule": {"held_by": "3 bonds between its Hf and the face's W and 3 bonds between its N and the face's W", "shortest_distances_Å": {"its Hf to the face's W": 2.97, "its N to the face's W": 2.3}, "its_most_stretched_bond": "Hf–N, by 7%", "bader_charge_of_the_bound_molecule_e": -0.37, "binding_energy_eV": {"r²SCAN+rVV10": -4.02, "rev-vdW-DF2": -3.41, "optB88-vdW": -3.36, "spread": "0.66 eV (16%)"}, "vibrations": "calculated", "desorption": {"log10_prefactor_per_second_at_250_C": 23.8, "log10_rate_constant_per_second": {"r²SCAN+rVV10": [-23.7, -14.6, -8.5], "rev-vdW-DF2": [-16.6, -8.8, -3.6], "optB88-vdW": [-15.9, -8.3, -3.2], "spread": [7.8, 6.3, 5.3]}}}, "fastest_reaction_by_r²SCAN+rVV10_at_250_C": {"equation": "Hf(NMe₂)₄ → C₈H₂₃HfN₄* + H*, by C–H scission", "sort": "scission of one of its C–H bonds", "lengths_at_its_top_Å": {"C–H, parting": 1.48}, "bader_charge_of_the_gas's_atoms_at_its_end_e": -1.24, "barrier_eV": {"r²SCAN+rVV10": 0.4, "rev-vdW-DF2": 0.37, "optB88-vdW": 0.44, "spread": "0.07 eV (18%)"}, "vibrations": "calculated", "log10_prefactor_per_second_at_250_C": 13.2}, "log10_rate_of_the_fastest_reaction_per_site_per_second": {"r²SCAN+rVV10": [4.1, 4.1, 4.0], "rev-vdW-DF2": [4.1, 4.1, 4.0], "optB88-vdW": [4.1, 4.1, 4.0], "spread": [0.0, 0.0, 0.0]}, "other_reactions": [{"equation": "Hf(NMe₂)₄ → Hf(NMe₂)₃* + NMe₂*", "doubts": ["Some of these results are doubtful; see the notes after them."], "notes_on_the_results": {"doubts": ["At 250 °C its product mostly falls back.", "One of its bonds parts where no saddle was located, so its saddle is that of another stage."]}}]}, "AlN": {"cell": "1.00 nm², 144 atoms before the gas, 1×1 k-points and 510 eV", "whole_molecule": {"held_by": "no bond or hydrogen bond, going by distances", "shortest_distances_Å": {"its H to the face's H": 2.07}, "bader_charge_of_the_bound_molecule_e": 0.0, "binding_energy_eV": {"r²SCAN+rVV10": -0.78, "rev-vdW-DF2": -0.64, "optB88-vdW": -0.98, "HSE06-D3(BJ)": -0.8, "ωB97M-V": -0.89, "spread": "0.34 eV (44%)"}, "vibrations": "calculated", "desorption": {"log10_rate_constant_per_second": {"r²SCAN+rVV10": [11.8, "at once", "at once"], "rev-vdW-DF2": ["at once", "at once", "at once"], "optB88-vdW": [9.5, 11.5, 12.8], "HSE06-D3(BJ)": [11.6, "at once", "at once"], "ωB97M-V": [10.6, 12.4, "at once"]}}}, "fastest_reaction_by_r²SCAN+rVV10_at_250_C": {"equation": "N–H* + Hf(NMe₂)₄ → N–Hf(NMe₂)₃* + HNMe₂", "doubts": ["Some of these results are doubtful; see the notes after them."], "sort": "exchange of its NMe₂ with the face's N–H", "lengths_at_its_top_Å": {"N–H, parting": 1.39, "H–N, forming": 1.22, "Hf–N, forming": 2.54}, "barrier_eV": {"r²SCAN+rVV10": 0.66, "rev-vdW-DF2": 0.78, "optB88-vdW": 0.77, "HSE06-D3(BJ)": 0.74, "ωB97M-V": 0.71, "spread": "0.12 eV (18%)"}, "top_eV": {"r²SCAN+rVV10": -0.13, "rev-vdW-DF2": 0.14, "optB88-vdW": -0.21, "HSE06-D3(BJ)": -0.06, "ωB97M-V": -0.19, "spread": "0.35 eV (269%)"}, "reaction_energy_with_the_by_product_in_the_gas_eV": {"r²SCAN+rVV10": -1.3, "rev-vdW-DF2": -0.94, "optB88-vdW": -1.22, "HSE06-D3(BJ)": -1.4, "ωB97M-V": -1.63, "spread": "0.69 eV (53%)"}, "desorption_barrier_of_the_by_product_eV": "The products lie under 0.1 eV higher apart than where the path ended, which may be a strained state.", "vibrations": "calculated", "log10_prefactor_per_second_at_250_C": 11.1, "notes_on_the_results": {"doubts": ["A neighbouring proton served, and at the path's end its group hasn't got the reacting group's own in return.", "On its path the molecule comes near its periodic image, so the values include that contact."]}}, "log10_rate_of_the_fastest_reaction_per_site_per_second": {"r²SCAN+rVV10": [-4.1, -4.2, -4.2], "rev-vdW-DF2": [-7.3, -6.7, -6.3], "optB88-vdW": [-2.9, -3.2, -3.4], "HSE06-D3(BJ)": [-4.7, -4.6, -4.6], "ωB97M-V": [-2.8, -3.2, -3.5], "spread": [4.5, 3.5, 2.9]}}}, "inhibitor_on_the_clean_surfaces": {"W(110)": {"cell": "1.13 nm², 64 atoms before the gas, 3×3 k-points and 510 eV", "whole_molecule": {"held_by": "1 bond between its N and the face's W", "shortest_distances_Å": {"its N to the face's W": 2.41}, "its_most_stretched_bond": "Si–N, by 6%", "bader_charge_of_the_bound_molecule_e": -0.08, "binding_energy_eV": {"r²SCAN+rVV10": -1.38, "rev-vdW-DF2": -1.11, "optB88-vdW": -1.14, "spread": "0.27 eV (20%)"}, "vibrations": "calculated", "desorption": {"log10_prefactor_per_second_at_250_C": 19.1, "log10_rate_constant_per_second": {"r²SCAN+rVV10": [3.1, 6.2, 8.3], "rev-vdW-DF2": [6.4, 8.8, 10.5], "optB88-vdW": [6.1, 8.6, 10.2], "spread": [3.3, 2.6, 2.2]}}}, "fastest_reaction_by_r²SCAN+rVV10_at_250_C": {"equation": "SiMe₃(NMe₂) → C₅H₁₄NSi* + H*, by C–H scission", "doubts": ["Some of these results are doubtful; see the notes after them."], "sort": "scission of one of its C–H bonds", "lengths_at_its_top_Å": {"C–H, parting": 1.39}, "bader_charge_of_the_gas's_atoms_at_its_end_e": -1.13, "barrier_eV": {"r²SCAN+rVV10": 0.32, "rev-vdW-DF2": 0.34, "optB88-vdW": 0.43, "spread": "0.11 eV (34%)"}, "vibrations": "calculated", "log10_prefactor_per_second_at_250_C": 12.1, "notes_on_the_results": {"doubts": ["Its reaction energy is that of a lower form of the product, to which no way was calculated."]}}, "other_reactions": [{"equation": "SiMe₃(NMe₂) → SiMe₃* + NMe₂*", "doubts": ["Some of these results are doubtful; see the notes after them."], "notes_on_the_results": {"doubts": ["No path was found.", "On its path the molecule comes near its periodic image, so the values include that contact."]}}]}, "AlN": {"cell": "1.00 nm², 144 atoms before the gas, 1×1 k-points and 510 eV", "whole_molecule": {"held_by": "no bond or hydrogen bond, going by distances", "shortest_distances_Å": {"its H to the face's H": 2.11}, "bader_charge_of_the_bound_molecule_e": 0.0, "binding_energy_eV": {"r²SCAN+rVV10": -0.62, "rev-vdW-DF2": -0.55, "optB88-vdW": -0.76, "HSE06-D3(BJ)": -0.64, "ωB97M-V": -0.68, "spread": "0.21 eV (34%)"}, "vibrations": "calculated", "desorption": {"log10_prefactor_per_second_at_250_C": 17.4, "log10_rate_constant_per_second": {"r²SCAN+rVV10": [11.2, 12.4, "at once"], "rev-vdW-DF2": [12.1, "at once", "at once"], "optB88-vdW": [9.6, 11.1, 12.1], "HSE06-D3(BJ)": [11.1, 12.3, 13.1], "ωB97M-V": [10.6, 11.9, 12.8], "spread": [2.5, null, null]}}}, "fastest_reaction_by_r²SCAN+rVV10_at_250_C": {"equation": "N–H* + SiMe₃(NMe₂) → N–SiMe₃* + HNMe₂", "doubts": ["Some of these results are doubtful; see the notes after them."], "sort": "exchange of its NMe₂ with the face's N–H", "lengths_at_its_top_Å": {"N–H, parting": 2.61, "H–N, forming": 1.03, "Si–N, forming": 2.18}, "barrier_eV": {"r²SCAN+rVV10": 2.66, "rev-vdW-DF2": 2.61, "optB88-vdW": 2.63, "HSE06-D3(BJ)": 2.74, "ωB97M-V": 2.67, "spread": "0.13 eV (5%)"}, "top_eV": {"r²SCAN+rVV10": 2.04, "rev-vdW-DF2": 2.06, "optB88-vdW": 1.87, "HSE06-D3(BJ)": 2.1, "ωB97M-V": 2.0, "spread": "0.23 eV (11%)"}, "reaction_energy_with_the_by_product_in_the_gas_eV": {"r²SCAN+rVV10": 0.66, "rev-vdW-DF2": 0.71, "optB88-vdW": 0.61, "HSE06-D3(BJ)": 0.6, "ωB97M-V": 0.6, "spread": "0.11 eV (17%)"}, "the_same_with_the_product_settled_to_a_lower_form_which_the_rates_do_not_use_eV": {"r²SCAN+rVV10": 0.41, "rev-vdW-DF2": 0.48, "optB88-vdW": 0.39, "HSE06-D3(BJ)": 0.33, "ωB97M-V": 0.36, "spread": "0.15 eV (37%)"}, "desorption_barrier_of_the_by_product_eV": {"r²SCAN+rVV10": 0.46, "rev-vdW-DF2": 0.42, "optB88-vdW": 0.56, "HSE06-D3(BJ)": 0.45, "ωB97M-V": 0.48, "spread": "0.14 eV (30%)"}, "vibrations": "calculated", "log10_prefactor_per_second_at_250_C": 10.0, "notes_on_the_results": {"doubts": ["Another proposed path, which might be lower, came to nothing in DFT."]}}}}, "inhibitor_layers": {"W(110)": {"form": "a layer of SiC₅H₁₄N from SiMe₃(NMe₂), held by C–W and N–W bonds (SiMe₃(NMe₂) → SiC₅H₁₄N* + ½ H₂)", "molecules_in_the_cell": 3, "molecules_per_nm2": 2.0, "height_Å": 5.4, "bonds_to_the_face": {"Si–W": {"for_each_molecule": 0.3, "mean_Å": 3.18}, "C–W": {"for_each_molecule": 2.3, "mean_Å": 2.36}, "N–W": {"for_each_molecule": 1.0, "mean_Å": 2.4}}, "share_of_the_face_hidden_from_above": 0.84, "widest_opening_from_above_Å": 1.4, "widest_opening_with_one_missing_Å": 7.0, "energy_of_adding_the_first_eV": {"r²SCAN+rVV10": -1.63, "rev-vdW-DF2": -1.39, "optB88-vdW": -1.34, "spread": "0.29 eV (18%)"}, "loss_by_heat": {"equation": "C₅H₁₄NSi* → CH₂* + C₄H₁₂NSi*", "doubts": ["Only the scission of one of each molecule's Si–C bonds was searched. Its other bonds may part far sooner.", "Some of these results are doubtful; see the notes after them."], "vibrations": "calculated and estimated", "log10_rate_of_crossing_its_top_per_molecule_per_second": {"r²SCAN+rVV10": [10.7, 11.0, 11.3], "rev-vdW-DF2": [10.5, 10.9, 11.1], "optB88-vdW": [9.7, 10.2, 10.6], "spread": [1.0, 0.8, 0.7]}, "notes_on_the_results": {"doubts": ["By r²SCAN+rVV10 at 250 °C its product mostly falls back, so its rate of crossing is an upper limit on its decomposing by this path.", "In C₅H₁₄NSi* → CH₂* + C₄H₁₂NSi* nothing was followed to the gas. Its products lie where the path ended, which may be far above their lowest places. So the molecule may decompose nearly as fast as it crosses that top."]}}, "loss_by_H₂O": {"equation": "C₅H₁₄NSi* + H₂O → SiMe₃(NMe₂) + OH*", "doubts": ["Some of these results are doubtful; see the notes after them."], "reaction_energy_with_the_by_product_in_the_gas_eV": {"r²SCAN+rVV10": 0.43, "rev-vdW-DF2": 0.32, "optB88-vdW": 0.3, "spread": "0.13 eV (30%)"}, "the_same_with_the_product_settled_to_a_lower_form_which_the_rates_do_not_use_eV": {"r²SCAN+rVV10": 0.1, "rev-vdW-DF2": 0.02, "optB88-vdW": 0.02, "spread": "0.08 eV (80%)"}, "vibrations": "calculated", "log10_rate_per_molecule_per_second": {"r²SCAN+rVV10": [-1.4, -0.8, -0.4], "rev-vdW-DF2": [-1.6, -1.0, -0.5], "optB88-vdW": [-0.6, -0.1, 0.2], "spread": [1.0, 0.9, 0.7]}, "notes_on_the_results": {"doubts": ["The layer is crowded, in that its weakest molecule gains 0.3 eV less than a lone one in r²SCAN+rVV10. Any one molecule's loss can relieve that, so a fast loss may only thin the layer."]}}}, "AlN": {"no_layer": "No layer was built, since by r²SCAN+rVV10 the whole molecule leaves within a second even at 100 °C, and no reaction that was found would leave a lasting product within an hour at 1 kPa and up to 400 °C."}}, "precursor_on_a_layer_with_one_molecule_missing": {"W(110)": {"note": "These take the layer as given, though r²SCAN+rVV10 doesn't show it to stay at 150 or 250 or 350 °C.", "cell": "1.48 nm², with 126 atoms in the slab and its layer, 2×2 k-points and a cutoff of 510 eV", "not_searched": ["No further reaction was searched, since in the learned potential the precursor reacts freely with the face itself."], "whole_molecule": {"held_by": "bonding of its Hf to the face's W and bonding of its N to the face's W", "shortest_distances_Å": {"its Hf to the face's W": 2.97}, "height_of_its_Hf_above_the_undisturbed_layer's_highest_heavy_atom_Å": -2.2, "bader_charge_of_the_bound_molecule_e": -0.47, "binding_energy_eV": {"r²SCAN+rVV10": -2.35, "rev-vdW-DF2": -1.78, "optB88-vdW": -1.86, "spread": "0.57 eV (24%)"}, "vibrations": "estimated", "desorption": {"log10_prefactor_per_second_at_250_C": 25.2, "log10_rate_constant_per_second": {"r²SCAN+rVV10": [-2.1, 3.1, 6.6], "rev-vdW-DF2": [4.7, 8.7, 11.3], "optB88-vdW": [3.8, 7.9, 10.7], "spread": [6.8, 5.6, 4.7]}}}, "fastest_reaction_by_r²SCAN+rVV10_at_250_C": {"equation": "Hf(NMe₂)₄ → C₈H₂₃HfN₄* + H*, by C–H scission", "doubts": ["Some of these results are doubtful; see the notes after them."], "sort": "scission of one of its C–H bonds", "lengths_at_its_top_Å": {"C–H, parting": 1.37}, "barrier_eV": {"r²SCAN+rVV10": 0.35, "rev-vdW-DF2": 0.31, "optB88-vdW": 0.34, "spread": "0.04 eV (11%)"}, "vibrations": "estimated", "log10_prefactor_per_second_at_250_C": 13.7, "notes_on_the_results": {"doubts": ["Its saddle wasn't followed down to the reactants and the products."]}}, "log10_rate_of_the_fastest_reaction_per_site_per_second": {"r²SCAN+rVV10": [4.1, 4.1, 4.0], "rev-vdW-DF2": [4.1, 4.1, 3.8], "optB88-vdW": [4.1, 4.1, 4.0], "spread": [0.0, 0.0, 0.2]}}}, "comparison": {"about": "These are calculated steps on ideal slabs, and no forecast of whether or where a film grows, even where the methods agree. A rule that we built on such steps called 22 of 50 published cases of selective deposition rightly (44%), where always saying “no selectivity” gets 25. What follows comes from the same states as the rates above. The precursor's uptake is how often an empty site gains it for at least a second. Where the bound molecule stays that long, every collision is assumed to count, less any that a calculated saddle before that state turns back. Otherwise it's the collisions times the chance of its likeliest reaction that leaves its central atom there. It has a range where a product can fall back or carry that atom off, or where the whole molecule, if it ignored its neighbours, would fill most sites but leaves within a second, as the further step that uses that state up takes a second or no time. Where r²SCAN+rVV10 has a by-product leave within that second, its calculated exit is the further step, and gives no range. By our own criterion the inhibitor stays where a lone molecule takes the layer's form within 100 s at 100 Pa, and then can't return to the gas within a second. A form that loses an H to a metal, or an acidic one to a bare metallic nitride's N or a metal's adsorbed O (whose hop to the metal is assumed), stays instead unless it's over 0.2 eV uphill in free energy, with that H adsorbed or gone as H₂ at 0.1 Pa, and always where we lack the H's energy. The layer is then taken to be complete, unless heat removes one of its molecules, or takes one over the top of a scission on a metal (other than a β hydrogen's), within a second, which may only thin it, and the precursor then has no rate. Nor has it where a form that wouldn't last crosses such a top, or loses one of two fragments other than H, sooner than it returns to the gas. Otherwise, where no form stays the surface is taken to be clean, though a few molecules may still break there, and where only another form does, whose layer wasn't calculated, the precursor has no rate. A layer is full by our own cut-off on what a further molecule gains, and a missing molecule's site is as it was before the inhibitor came. Further bonds, cross-links and reactions of a molecule's leftover ligands are left out, and only a few sorts of loss were searched. A form that has given off a by-product is assumed not to return, though on a hydroxylated oxide it might, by taking a neighbouring OH's proton.", "the_inhibitor's_fate": {"W(110)": {"note": "These leave out a possible way of decomposing, which wasn't searched.", "r²SCAN+rVV10": ["thins or decomposes", "thins or decomposes", "thins or decomposes"], "rev-vdW-DF2": ["thins or decomposes", "thins or decomposes", "thins or decomposes"], "optB88-vdW": ["thins or decomposes", "thins or decomposes", "thins or decomposes"]}, "AlN": {"r²SCAN+rVV10": ["reacts too slowly to stay", "reacts too slowly to stay", "reacts too slowly to stay"], "rev-vdW-DF2": ["reacts too slowly to stay", "reacts too slowly to stay", "reacts too slowly to stay"], "optB88-vdW": ["reacts too slowly to stay", "reacts too slowly to stay", "reacts too slowly to stay"], "HSE06-D3(BJ)": ["reacts too slowly to stay", "reacts too slowly to stay", "reacts too slowly to stay"], "ωB97M-V": ["reacts too slowly to stay", "reacts too slowly to stay", "reacts too slowly to stay"]}}, "log10_of_the_precursor's_uptake_on_W(110)_over_that_on_AlN": {"without the inhibitor": {"r²SCAN+rVV10": [8.2, 8.2, 8.2], "rev-vdW-DF2": [11.4, 10.8, 10.4], "optB88-vdW": [7.1, 7.3, 7.4], "spread": [4.3, 3.5, 3.0]}}, "at_250_C": {"the inhibitor": "By r²SCAN+rVV10, on W(110) the inhibitor thins or decomposes, and on AlN it reacts too slowly to stay. On W(110) heat breaks up a better-held molecule of the layer in very roughly 10^-11 s (C₅H₁₄NSi* → CH₂* + C₄H₁₂NSi*, -0.3 eV), though its fragments may rejoin. What that leaves can differ from the calculated gap. On W(110) H₂O removes a better-held molecule of the layer in about 10^1 s (C₅H₁₄NSi* + H₂O → SiMe₃(NMe₂) + OH*, +0.4 eV), which may only thin it, as it's crowded. What that leaves can differ from the calculated gap.", "without the inhibitor": "By r²SCAN+rVV10, on W(110) the precursor binds by 4.0 eV and stays, and is assumed to be taken up at every collision, which is an upper limit, as any barrier on its way in is left out. On AlN the precursor is taken up by reacting (N–H* + Hf(NMe₂)₄ → N–Hf(NMe₂)₃* + HNMe₂), at about 10^-4 s⁻¹. Its calculated uptake is at least tenfold faster on W(110) by all 3 methods."}}, "run_times": {"about": "Measured hours of all the calculations that this pair draws on, most of which other records share. A card is a GPU.", "programs": ["dft", "dft", "PET-MAD-S 1.6.0", "simple-dftd3 1.7"], "r²SCAN+rVV10": {"core_hours": 1392.08}, "rev-vdW-DF2": {"core_hours": 103.26}, "optB88-vdW": {"core_hours": 105.25}, "HSE06-D3(BJ)": {"core_hours": 0.95, "card_hours": 0.06}, "ωB97M-V": {"core_hours": 2.84, "card_hours": 0.08}, "searches, and other runs": {"core_hours": 364.33, "card_hours": 0.17}}}